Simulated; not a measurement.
{"formula": "Mg3Pt4Ga", "space_group": "I4/mmm", "property": "orbital make-up of the electronic states", "method": {"name": "r²SCAN, with Löwdin's projections of the states", "program": "our DFT code", "known_error": "In our tests on 61 crystals, our DFT code and VASP agreed within 0.05 eV on a centre and 1 point on a share nine times in ten, but another choice of orbitals often changes a share by 10 to 60% of itself, and typically moves a centre by 0.1 eV, or by 0.3 for an early metal's d and 0.7 for a metal's p."}, "notes": ["Our DFT code projects the states on free atoms' orbitals, made orthogonal by Löwdin's method, and our own script averages over energy, so counts and shares are approximate.", "A shell's centre is the mean energy of the middle 80% of its filled states, over all its element's atoms, and its marks are the means around their 10% and 90% points. Its count includes its share of the bonds, so a formally empty shell has one too.", "Energies are from the Fermi level, and states are counted down to −12 eV, or −17 for Ga 4s and Ga 4p. A shell may have gaps between its marks, so its centre is a mean and needn't be a level. Weight in a distant band can pull a mark far out, and the centre too.", "Densities of states are of both spins, and are converged to about 5%, except beside narrow peaks and in dips. Those at the Fermi level are averaged over about 0.1 eV, so beside a steep edge they take in its tail.", "These states are calculated without spin–orbit coupling, which would split Pt 5d."], "caution": "Some of these results are doubtful; see the notes after them.", "values": {"filled_shells": {"Pt 5d": {"electrons_per_atom": 9.3, "centre_eV": -3.61, "lower_mark_eV": -5.4, "upper_mark_eV": -2.0}, "Ga 4s": {"electrons_per_atom": 1.3, "centre_eV": -7.47, "lower_mark_eV": -9.9, "upper_mark_eV": -1.5}, "Ga 4p": {"electrons_per_atom": 2.6, "centre_eV": -4.5, "lower_mark_eV": -7.3, "upper_mark_eV": -0.8}}, "states_at_the_fermi_level_per_eV_per_atom": 0.19, "mean_states_per_eV_per_atom_in_ranges_from_the_fermi_level": {"−1.5 to 0 eV": 0.26, "−0.3 to 0 eV": 0.19, "0 to 0.3 eV": 0.19, "0 to 1.5 eV": 0.29}, "shares_at_the_fermi_level_percent": {"Pt 5d": 30, "Ga 4p": 20, "Ga 4s": 4, "the rest": 46}, "states_at_the_fermi_level_per_eV_per_atom_of_its_element": {"Pt 5d": 0.11, "Ga 4s": 0.063, "Ga 4p": 0.3}}, "structure": {"cell": {"a": 4.127, "c": 14.275}, "sites": [["Mg", "2a", 0, 0, 0], ["Mg", "4e", 0, 0, 0.2488], ["Pt", "8g", 0, 0.5, 0.1201], ["Ga", "2b", 0, 0, 0.5]], "relaxed_in": "r²SCAN", "starting_structure": "a calculated one from the Alexandria database"}, "ground_state": {"method": "r²SCAN", "program": "our DFT code", "energy_above_hull_meV_per_atom": 0, "magnetic_order": "none"}, "notes_on_the_results": {"notes": ["Within 1.5 eV of the Fermi level the density of states, per eV and atom and averaged over about 0.1 eV, is highest (0.42) at +0.85 eV. Within 1.5 eV of the Fermi level it is lowest (0.18) at −0.05 eV.", "The rest of the states lies in shells that aren't named, such as most elements' outer s, or in no orbital, as between the atoms. At the Fermi level it is so large that the named shells are a poor description. Most metals' empty p shells aren't projected on, so their neighbours' counts and shares take in part of that weight."]}, "run_times": {"this_property": ["Our DFT code, r²SCAN single point with density of states (8 atoms, 9×9×9 k-mesh, 17×17×17 k-mesh for the density of states): 19 s on 16 vCPUs (AMD EPYC)."]}}